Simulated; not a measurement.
{"formula": "OsAs2", "space_group": "Pnnm", "property": "the gap in a hybrid made for molecules, with unscreened exchange at long range", "method": {"name": "a long-range corrected hybrid, starting from the crystal as relaxed in r²SCAN", "program": "dft", "settings": {"hybrid": "LC-wPBE"}, "run_in": "LC-ωPBE", "as_run": ["The DFT code calculated the crystal as relaxed in r²SCAN, with no atom moved, in LC-ωPBE, which has no exact exchange at short range and 100% at long range, on PBE."], "in_general": "CAM-B3LYP (Yanai et al., 2004) and LC-ωPBE (Vydrov and Scuseria, 2006) lack a crystal's screening. Spin–orbit coupling and zero-point motion are left out. Allowing for those, in our tests CAM-B3LYP's gaps were 1 to 3 eV too wide in semiconductors and main-group oxides, and LC-ωPBE's 4 to 5, reaching 5 and 7 with partly filled d shells. CAM-B3LYP was within about 1 eV in alkali halides and alkaline-earth fluorides. The DFT code gives the levels and the moments. Our own scripts find the band edges, taking levels between the k-mesh's points from a like hybrid of shorter range."}, "notes": ["The DFT code calculated the crystal as relaxed in r²SCAN, with no atom moved, in LC-ωPBE, which has no exact exchange at short range and 100% at long range, on PBE."], "values": {"band_gap_by_LC-ωPBE_in_eV": 5.48}, "structure": {"cell": {"a": 5.42, "b": 6.208, "c": 3.041}, "sites": [["Os", "2a", 0, 0, 0], ["As", "4g", 0.171, 0.3664, 0]], "relaxed_in": "r²SCAN", "starting_structure": "a measured one from the Crystallography Open Database"}, "notes_on_the_results": {"notes": ["Band gap (LC-ωPBE): 5.48 eV, indirect, from a point near k = (0, 0.37, 0.19) to a point near k = (0, 0, 0.17). The least direct gap is 5.94 eV, at a point near k = (0, 0, 0.17). r²SCAN's own gap is 0.80 eV, and its least direct gap is 1.06 eV. Here k is in the reciprocal axes of the conventional cell."]}, "run_times": {"this_calculation": ["LC-ωPBE single point (6 atoms, 180 k-points): 45 s on 16 vCPUs (Intel Xeon).", "The DFT code, double-range-separated hybrid single point with band energies (6 atoms, 180 k-points, bands at 9 k-points): 1.9 min on 16 vCPUs (AMD EPYC).", "Together these used 42 vCPU-minutes."]}}